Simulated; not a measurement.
{"formula": "Ni6Pt2Ge", "space_group": "C2/m", "property": "Bader charges", "method": {"name": "r²SCAN, with Bader's analysis of the density", "program": "our DFT code", "known_error": "In our tests on over 100 crystals, our DFT code's and VASP's mean charges of an element differed by 0.01 e in the median, and by about 0.3 e at most, in perchlorates, where our DFT code's match a calculation with all the electrons."}, "notes": ["Sites are numbered by element in the order of the structure's list, and are given only where an element's atoms differ by 0.05 e or more.", "A Bader charge is not an oxidation state: in a salt it's usually smaller, and in an alloy it also counts how the atoms share the space.", "Our own script averages the atoms' charges, and gives any maximum of the density on a bond between two like atoms of a non-metal or metalloid to those atoms.", "Electrons between the atoms, as in an electride, count as an atom's unless the density has a maximum there.", "The values leave out spin–orbit coupling.", "The remaining notes are on the crystal's structure and ground state.", "r²SCAN can give a metal moments that are too large, or that the real one lacks, and can choose the wrong order."], "structure": {"cell": {"a": 10.806, "b": 2.677, "c": 7.72, "beta": 104.57}, "sites": [["Ni", "4i", -0.0004, 0, 0.6849], ["Ni", "4i", 0.3331, 0, 0.1036], ["Ni", "4i", 0.3362, 0, 0.7886], ["Pt", "4i", 0.3415, 0, 0.4406], ["Ge", "2a", 0, 0, 0]], "relaxed_in": "r²SCAN", "starting_structure": "a calculated one from the Alexandria database"}, "values": {"mean_charges_e": {"Ni": 0.11, "Pt": -0.43, "Ge": 0.18}, "charges_of_unlike_sites_e": {"Ni1": 0.2, "Ni2": 0.04, "Ni3": 0.1}, "mean_basin_volumes_Å3": {"Ni": 10.6, "Pt": 16.1, "Ge": 12.5}}, "ground_state": {"method": "r²SCAN", "program": "our DFT code", "energy_above_hull_meV_per_atom": 82, "magnetic_order": "ferromagnetic"}, "run_times": {"this_property": ["Our DFT code, r²SCAN single point with Bader charges (9 atoms, 960 k-points, spin-polarised): 2.3 min on 16 vCPUs (Intel Xeon)."]}}